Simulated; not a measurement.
{"subject": "Diffusion of one Ti adatom on Ni(111)", "series": ["Adatoms on Ni(111), in which the adatom changes", "Ti adatoms on metals' close-packed faces, in which the substrate's metal changes"], "substrate": "The cell has Ni₆₄ and one adatom, in 10.05 × 10.05 Å at 60°, and is 22.0 Å high. It was cut from the fcc crystal (a = 3.554 Å in RPBE), with close-packed rows along x, and its lowest 32 atoms are held. In RPBE the slab's moments of over 0.3 μB are all parallel. The clean slab was relaxed in each semilocal method, also from one random shake, which found nothing lower by over 0.02 eV. No other reconstruction was tried, whatever the real face does.", "method": {"RPBE": "Plane-wave PAW in the DFT code, with a cutoff of 420 eV (the middle of a smooth one), 3 × 3 k-points centred on Γ, Gaussian smearing of 0.15 eV extrapolated to zero, and a dipole correction. Spin is collinear, with a free moment. Each site and saddle is converged to 0.03 eV/Å on DFT's own forces, and each saddle's DFT curvature along its path is negative or nearly zero, unless a doubt says otherwise. Forces had an SCF tolerance of 1e-6 eV an atom, which is looser than the default. Each energy had the default, and the program's search for lower electronic states. In a magnetic slab that search keeps the order of the slab's moments.", "r²SCAN+rVV10": "Converged in the same way at its own lattice constant (-2.5%), with a cutoff of 510 eV. Its points began at RPBE's, and it had no search of its own for other sites or paths.", "search": "The learned potential PET-OMat-S v1.0.0, corrected to this case's 12 RPBE points, proposed the structures. From 6 unlike places it found 2 sites and traced 2 paths between sites, and 4 exchanges with one surface atom, of which DFT followed the lowest if it came within about 0.6 eV of the hops. Every energy here is DFT's, but which sites a saddle joins, and the stability of each point in other directions, rest on that corrected potential. An exchange that DFT didn't follow can still end far below the adatom's lowest site.", "left_out": "The energies have no zero-point or thermal part, and no spin–orbit coupling. The cell is neutral, and the surface has no defects but those named."}, "known_errors": ["Against 87 measured barriers on flat faces, mostly of metals, r²SCAN+rVV10's median error is 26% (0.08 eV), more often too high than too low, which misses our mark of 20%. Between cases that share an adatom or a substrate and differ by over 0.1 eV, it has the right order in 169 of 186 pairs, with a mean error of 47% of the mean difference. The measurements have errors too, and those of different laboratories sometimes differ severalfold. On the 67 that all three have, the median errors are 25% in r²SCAN+rVV10, 26% in PBEsol and 19% in RPBE.", "Against 26 measured adsorption energies of metal atoms, nearly all on metals, r²SCAN+rVV10's median error is 26% (0.53 eV; always guessing the measured median gives 15%), and it binds too strongly in 21. That misses our mark of 10%.", "A harder search from other starts, begun on another potential, was made for 24 random cases of this sort. It changed none of 31 barriers by over 0.03 eV, and 2 more had a value in only one of the searches. Rearranged structures are only met by chance, and it met one over 0.1 eV below the usual search's lowest in 1 of those cases. In one its lowest site was 1.6 eV (20%) higher.", "In 15 random cases on flat metals, two more layers with a finer k-mesh and more vacuum changed barriers by a mean of 0.01 eV (2% of their mean size) and at most 0.03 eV, and adsorption energies by a mean of 0.04 eV (1% or less of their mean size) and at most 0.14 eV. In 1 case the larger cell gave no barrier. In one more the two cells' lowest sites were unlike structures, 2.8 eV apart.", "In 11 random cases on flat metals, a wider cell changed barriers by a mean of 0.01 eV (3% of their mean size) and at most 0.07 eV, and adsorption energies by a mean of 0.04 eV (1% of their mean size) and at most 0.11 eV. In one more the two cells' lowest sites were unlike structures, 1.1 eV apart."], "meanings": "An adsorption energy is from the clean slab and the free atom, and is negative where the atom binds. A barrier for hopping is the highest saddle on the lowest route that was found from the adatom's lowest site to a copy of it, less that site's energy. A structure counts as rearranged, and not as a site, if an atom of the slab has left its place, or if the adatom lies over 2 Å below where it would touch the slab from above (by covalent radii).", "energies_eV": {"barrier for hopping, in the easiest direction": {"RPBE": 0.119, "r²SCAN+rVV10": 0.117}, "adsorption energy": {"RPBE": -4.891, "r²SCAN+rVV10": -4.933}}, "rates_per_second": {"about": "At 25, 100, 250 and 400 °C, for crossing one copy of that saddle from the site that its barrier counts from, by transition-state theory with no tunnelling or recrossing. Every method takes RPBE's prefactors, which treat the adatom alone, on a held slab, as a quantum harmonic oscillator. The prefactors haven't been checked against measurements, and an error of 0.1 eV in a barrier changes a rate 49-fold at 25 °C and 5.6-fold at 400 °C.", "hopping, in the easiest direction": {"prefactor": "2.9e12, 2.9e12, 2.9e12, 2.9e12 (from vibrations of 3.6, 3.6 and 8.1 THz at the site, and 4.5 and 8.0 THz across the saddle)", "RPBE": "2.8e10, 7.1e10, 2.0e11, 3.7e11", "r²SCAN+rVV10": "3.0e10, 7.6e10, 2.1e11, 3.8e11"}}, "routes_in_RPBE": {"barrier for hopping, in the easiest direction": "Routes of this height span the whole plane. On the corrected potential one of them has 2 moves, of 1.5 and 1.4 Å, and advances by (-1.3, 2.2) Å."}, "sites_and_saddles_in_RPBE": {"lowest site": {"place": "an hcp hollow (above an atom of the second layer)", "nearest_neighbours_A": "3 Ni at 2.22", "height_over_the_clean_slab's_outermost_atom_A": 1.63, "most_displaced_atom_of_the_slab": "Ni, by 0.07 Å", "adatom's_Bader_charge_e": 1.05, "adatom's_Hirshfeld_moment_muB_along_the_top_layer's": -0.4, "change_in_the_work_function_eV": -1.06, "atoms_around_the_adatom_A": "Ti 0.00 0.00 0.00; Ni 0.00 -1.52 -1.62; Ni 1.32 0.76 -1.62; Ni -1.32 0.76 -1.61; Ni 2.50 -1.44 -1.59; Ni -2.51 -1.44 -1.59; Ni 0.00 2.89 -1.59; Ni 0.00 0.00 -3.67; Ni 1.26 -3.64 -1.61; Ni 3.78 0.73 -1.61; Ni -1.27 -3.64 -1.61; Ni 2.52 2.92 -1.61; Ni -3.79 0.73 -1.61; Ni -2.52 2.92 -1.61"}, "saddle of the hop": {"energy_over_the_lowest_site_eV": 0.119, "place": "0.2 Å from a bridge", "nearest_neighbours_A": "2 Ni at 2.17, 1 Ni at 2.48", "height_over_the_clean_slab's_outermost_atom_A": 1.65, "most_displaced_atom_of_the_slab": "Ni, by 0.12 Å", "adatom's_Bader_charge_e": 1.05, "adatom's_Hirshfeld_moment_muB_along_the_top_layer's": -0.5, "change_in_the_work_function_eV": -1.05, "adatom's_rough_share_of_the_motion_along_the_path": 0.93, "atoms_around_the_adatom_A": "Ti 0.00 0.00 0.00; Ni -0.52 1.27 -1.67; Ni 0.84 -1.09 -1.67; Ni -1.68 -0.97 -1.53; Ni 2.00 1.16 -1.56; Ni -3.00 1.19 -1.62; Ni -0.47 -3.19 -1.62; Ni 0.79 0.46 -3.68; Ni 3.31 -1.00 -1.63; Ni 0.79 3.37 -1.63; Ni -1.72 0.45 -3.68; Ni -0.47 -1.72 -3.68; Ni -1.73 3.39 -1.64; Ni 2.07 -3.19 -1.64"}, "other site 1": {"energy_over_the_lowest_site_eV": 0.087, "place": "an fcc hollow (above no atom of the second layer)", "nearest_neighbours_A": "2 Ni at 2.22, 1 Ni at 2.23", "height_over_the_clean_slab's_outermost_atom_A": 1.67, "most_displaced_atom_of_the_slab": "Ni, by 0.06 Å", "adatom's_Bader_charge_e": 1.05, "adatom's_Hirshfeld_moment_muB_along_the_top_layer's": -0.47, "change_in_the_work_function_eV": -1.07, "atoms_around_the_adatom_A": "Ti 0.00 0.00 0.00; Ni -1.29 -0.75 -1.64; Ni 0.01 1.50 -1.64; Ni 1.31 -0.75 -1.64; Ni -2.50 1.45 -1.63; Ni 0.01 -2.90 -1.63; Ni 2.52 1.45 -1.63; Ni -1.25 0.73 -3.71; Ni 0.01 -1.45 -3.71; Ni 1.26 0.73 -3.70; Ni -3.77 -0.73 -1.66; Ni -2.51 -2.90 -1.66; Ni -1.25 3.63 -1.66; Ni 1.26 3.63 -1.66; Ni 2.53 -2.90 -1.66; Ni 3.78 -0.73 -1.66"}}, "clean_surface": {"work_function_eV": {"RPBE": 4.86, "r²SCAN+rVV10": 4.98}, "top_layer's_d_band_centre_from_the_Fermi_level_eV": {"RPBE": {"Ni": -1.41}}, "largest_Hirshfeld_moment_of_an_atom_muB": {"RPBE": 0.71, "r²SCAN+rVV10": 0.84}}, "free_atom": {"moment_muB": {"RPBE": 3.7, "r²SCAN+rVV10": 4.0}, "note": "Each is that method's lowest state, while the real atom has 2 unpaired electrons (by ASE's table)."}, "run_times": ["r²SCAN+rVV10 relaxation of a bulk metal in the DFT code (1 atoms): 9 s on 8 vCPUs (AMD EPYC).", "r²SCAN+rVV10 relaxation of a clean slab (64 atoms): 390 s on 16 vCPUs (AMD EPYC).", "RPBE relaxation of a bulk metal in the DFT code (1 atoms): 8 s on 8 vCPUs (AMD EPYC).", "RPBE relaxation of a clean slab, 2 runs (64 atoms): 31 to 157 s each on 16 vCPUs (AMD EPYC).", "search for sites and paths on the learned potential PET-OMat-S v1.0.0 (65 atoms): 85 s on 8 vCPUs (Intel Xeon).", "RPBE single points that steer the search in the DFT code, 3 runs (65 atoms): 282 to 339 s each on 16 vCPUs (AMD EPYC 9755, Intel Xeon).", "search for sites and paths on the learned potential PET-OMat-S v1.0.0, corrected to the DFT points so far, 2 runs (65 atoms): 93 to 179 s each on 8 vCPUs (AMD EPYC, Intel Xeon).", "RPBE points that settle a minimum, and its search for lower states, in the DFT code, 2 runs (65 atoms): 261 to 371 s each on 16 vCPUs (Intel Xeon, Intel Xeon 6975P-C).", "RPBE points that settle a saddle, and its search for lower states, in the DFT code (65 atoms): 436 s on 16 vCPUs (Intel Xeon 6975P-C).", "RPBE single point of a clean slab, with the search for lower states, in the DFT code (64 atoms): 146 s on 16 vCPUs (AMD EPYC).", "RPBE states of a free atom in the DFT code (1 atoms): 65 s on 8 vCPUs (AMD EPYC).", "RPBE single points for the adatom's vibrations in the DFT code, 2 runs (65 atoms): 702 to 827 s each on 16 vCPUs (Intel Xeon).", "r²SCAN+rVV10 single point of a clean slab, with the search for lower states, in the DFT code (64 atoms): 299 s on 16 vCPUs (AMD EPYC).", "r²SCAN+rVV10 states of a free atom in the DFT code (1 atoms): 75 s on 8 vCPUs (AMD EPYC).", "r²SCAN+rVV10 points that settle a minimum, and its search for lower states, in the DFT code, 2 runs (65 atoms): 1,258 to 2,045 s each on 16 vCPUs (Intel Xeon).", "r²SCAN+rVV10 points that settle a saddle, and its search for lower states, in the DFT code (65 atoms): 2,003 s on 16 vCPUs (Intel Xeon 6975P-C)."]}